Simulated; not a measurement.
{"formula": "Ba2Cu2O5", "space_group": "Pna2_1", "property": "surface energy and band edges", "of": {"face": "(1 0 0)", "termination": "O (out of BaO), with Cu at 0.60 Å, Ba (out of BaO) at 0.88 Å and O at 1.35 Å beneath it as cut"}, "method": {"name": "r²SCAN on a slab, with HSE06 for the band edges that are marked so", "program": "dft", "known_error": "In our tests on ten faces, ionisation energies were on average 0.4 eV off in HSE06 and 0.8 in r²SCAN, and up to 1.1 and 1.7 too low (MgO), and seven faces' affinities 0.3 and 0.4 eV off on average, and up to 0.9 and 1.2; the surface energy is untested."}, "notes": ["The band edges are the crystal's own, and leave out the face's states in the gap.", "The cut isn't flat, but goes round some atoms.", "The cut breaks 13.9 Ba–O (2.67 to 2.75 Å) and 3.5 Cu–O (1.83 Å) bonds per nm², for the two new faces together.", "The slab is bare and stoichiometric. A learned potential (PET-OMat) chose its cut and starting positions, from which r²SCAN relaxed it, with its middle held. A reconstruction may have been missed.", "The remaining notes are on the crystal's structure and ground state.", "In our tests on oxides and fluorides of Cu or Ag that is beyond divalent, the gap in r²SCAN was typically 45 to 65% narrower than HSE06's, which may itself be too wide."], "caution": "Some of these results are doubtful; see the notes after them.", "structure": {"cell": {"a": 10.596, "b": 4.125, "c": 13.91}, "sites": [["Ba", "4a", 0.0434, 0.1818, 0], ["Ba", "4a", 0.2088, 0.171, 0.3227], ["Cu", "4a", 0.0126, 0.3406, 0.708], ["Cu", "4a", 0.2346, 0.1569, 0.6188], ["O", "4a", 0.044, 0.6642, 0.331], ["O", "4a", 0.0819, 0.3274, 0.5865], ["O", "4a", 0.1255, 0.4425, 0.1624], ["O", "4a", 0.164, 0.1617, 0.7405], ["O", "4a", 0.2085, 0.672, 0.9964]], "relaxed_in": "r²SCAN", "starting_structure": "a calculated one from the Materials Project", "slab": {"atoms": 72, "thickness_A": 21.2, "surface_cell": {"a": 4.12, "b": 13.91, "gamma": 90.0}}}, "values": {"surface_energy_J_per_m2": 1.08, "ionisation_energy_eV": 4.81, "electron_affinity_eV": 3.48, "ionisation_energy_hse06_eV": 5.54, "electron_affinity_hse06_eV": 2.97, "gap_at_face_eV": 0.75, "filled_surface_states_above_valence_top_eV": 0.58, "tensile_surface_stress_averaged_over_directions_N_per_m": 0.9, "outer_atoms_move_out_from_slab_middle_A": {"O": -0.73}}, "ground_state": {"method": "r²SCAN", "program": "dft", "energy_above_hull_meV_per_atom": 28, "magnetic_order": "none"}, "notes_on_the_results": {"notes": ["Relaxing moves O atoms by up to 1.0 Å, so the values are of a face that has rearranged, and may no longer end as it was cut.", "The surface stress isn't converged with thickness: a thinner slab gives 1.2 N/m.", "Another cut of this face gives 1.07 J/m².", "The remaining notes are on the crystal's structure and ground state.", "Learned potentials relaxed some other structures of this formula and put them higher, and DFT didn't calculate them, so one may still be lower."]}, "run_times": {"this_property": ["The learned potential PET-OMat, first guess at the structure, which DFT may not use (36 atoms): 13 s on 4 vCPUs (Intel Xeon).", "The learned potential PET-OMat, screening and relaxations of candidate slabs, 4 runs (at most 128 atoms): from 2.1 min (1 face) to 8.8 min (12 faces) on 16 vCPUs (AMD EPYC), summing to 18 min.", "r²SCAN single point, 16 runs: from 20 s (108 atoms, 2 k-points, cell with vacuum) to 9.2 min (180 atoms, 9 k-points, cell with vacuum) on 16 vCPUs, summing to 31 min.", "r²SCAN single point, 2 runs (36 atoms): 58 s (20 k-points) and 1.9 min (28 k-points) on 4 vCPUs (Intel Xeon).", "r²SCAN relaxation in a fixed cell, 8 runs (cell with vacuum): from 51 s (36 atoms, 8 k-points, 7 steps) to 4.3 min (180 atoms, 4 k-points, 5 steps) on 16 vCPUs (Intel Xeon), summing to 24 min.", "r²SCAN single point with band energies, 4 runs (cell with vacuum): from 4.0 min (72 atoms, 21 k-points, bands at 26 k-points) to 13 min (180 atoms, 9 k-points, bands at 12 k-points) on 16 vCPUs (Intel Xeon), summing to 31 min.", "r²SCAN single point with band energies, 2 runs (36 atoms, bands at 1 k-point): 38 s (12 k-points) and 68 s (32 k-points) on 4 vCPUs (Intel Xeon).", "HSE06 single point with band energies (36 atoms, 24 k-points, bands at 2 k-points): 84 s on 32 vCPUs (Intel Xeon).", "HSE06 single point, 4 runs (cell with vacuum): from 3.0 min (36 atoms, 8 k-points) to 21 min (108 atoms, 4 k-points) on 16 vCPUs (Intel Xeon), summing to 34 min.", "Together these used 38 vCPU-hours.", "These runs were for 5 cuts of its faces together."]}}